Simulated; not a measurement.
{"formula": "Y3PdSi3", "space_group": "C2/m", "property": "optical response and colour of a metal", "method": {"name": "r²SCAN", "program": "dft", "known_error": "In our tests on 21 metals, its reflectance near 633 nm missed the measured one by 4 percentage points in the median, but by 19 to 28 in copper, TiN and AuAl₂, and in an earlier test by 38 in VN."}, "notes": ["The spectrum is that of independent particles, without local fields or spin–orbit coupling. The free electrons' damping isn't calculated, but taken as 0.1 eV. The transitions between bands are smeared by 0.1 eV, and their lifetimes, which would smooth peaks and dips, are left out.", "A reflectance is a flat surface's at normal incidence, and the colour is that of its mirror reflection in daylight. They and ε are means over polarisations. The film is free-standing and has that mean ε, and the sunlight is AM1.5G. The sphere is far smaller than the wavelength, and a value for a range is a mean over photon energy.", "The lowest plasmon is taken as the first energy at which ε₁ rises through zero with an ε₂ under 2, or under 5 if that zero is sharp. The strongest peak of energy loss can lie far higher. Over 8 eV ε₁ often grazes zero, so the plasmon can be many eV wide, and another zero could have counted. Its energy hasn't been tested against measurement."], "structure": {"cell": {"a": 10.522, "b": 4.255, "c": 13.674, "beta": 110.41}, "sites": [["Y", "4i", 0.0283, 0, 0.3774], ["Y", "4i", 0.1037, 0, 0.9231], ["Y", "4i", 0.2434, 0, 0.2261], ["Pd", "4i", 0.2538, 0, 0.5974], ["Si", "4i", 0.3766, 0, 0.4553], ["Si", "4i", 0.3881, 0, 0.9243], ["Si", "4i", 0.4608, 0, 0.7696]], "relaxed_in": "r²SCAN", "starting_structure": "a calculated one from the Alexandria database"}, "values": {"unscreened_plasma_energy_of_free_electrons_eV": 2.32, "least_unscreened_plasma_energy_over_polarisations_eV": 2.02, "polarisation_of_plasmon_and_onset": "in the direction in which the crystal conducts best", "lowest_plasmon_eV": 15.02, "interband_onset_eV": null, "reflectance_percent": {"450 nm": 44, "550 nm": 44, "633 nm": 43, "650 nm": 43}, "permittivity_at_633_nm": {"ε1": 7.1, "ε2": 14}, "interband_ε2": {"0.5 eV": 47, "0.75 eV": 38, "1 eV": 27, "1.25 eV": 15, "1.5 eV": 13, "2 eV": 14, "3 eV": 12, "5 eV": 8.8}, "colour_CIELAB": {"L*": 72, "a*": 0, "b*": 0, "C*": 0}, "sunlight_absorbed_by_an_opaque_piece_percent": 52, "daylight_through_a_10_nm_film_percent": 30, "width_of_hyperbolic_range_eV": 0.0, "absorption_of_a_small_sphere_in_water_um2_per_um3": {"400 to 700 nm": 14, "700 to 1350 nm": 7.4}, "mean_interband_ε2_from_800_to_2500_nm": 27}, "ground_state": {"method": "r²SCAN", "program": "dft", "energy_above_hull_meV_per_atom": 0, "magnetic_order": "none"}, "notes_on_the_results": {"notes": ["The free electrons' plasma energy is 2.32 eV (2.8 at 21° from a, 2.1 at 41° from c and 2.0 along b). The plasmon is given for light polarised in the direction in which the crystal conducts best. That polarisation's ε₁ first rises through zero at 1.29 eV, but with an ε₂ of 15 that is too damped to count as a plasmon. The lowest zero that is sharp, or has little loss, is the plasmon at 15.02 eV.", "For light polarised in the direction in which the crystal conducts best, the ε₂ of the transitions between bands is already over 1 at 0.3 eV, the lowest energy that is looked at, so no onset is given. A clear window, in which it stays under 1 just above the plasmon, is looked for only where the plasmon lies under 5 eV.", "At 633 nm, depending on the polarisation, the reflectance runs from 41 to 44%, a contrast of 3 points.", "The absorption of a small sphere of it in water has no strong, clear peak between 0.5 and 5 eV, but rises to 53 μm² per μm³ by 5 eV. The sphere's plasmon needs ε₁ near −3.5 and a small ε₂.", "From 4.28 eV to 5.62 eV, ε₁ is negative for one polarisation and positive for another, and that is the widest of several such stretches. But to count as hyperbolic it has to be larger in size than ε₂ in both, and no such range is 0.05 eV wide. Within that stretch it comes nearest at 4.79 eV, where ε is −0.69 + 9.0i along c and 0.72 + 9.6i perpendicular to the bc plane."]}, "run_times": {"this_property": ["r²SCAN single point with independent-particle optics (14 atoms, 240 k-points, 122 empty bands, k·p interpolation between the k-points): 18 min on 16 vCPUs (AMD EPYC)."]}}